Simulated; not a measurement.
{"formula": "CuNbO3", "space_group": "C2/m", "property": "point defect", "of": {"defect": "N on O's site", "site": ["O", "4i", 0.1287, 0, 0.4435]}, "method": {"name": "HSE06 supercell at one k-point, with the atoms held where r²SCAN left them after a search in PBEsol, and corrected for its size", "program": "VASP 6.6.1, with our DFT code for the band gap and the permittivities, and pydefect 0.10.1 for the correction", "known_error": "Only two deep acceptors' levels were checked, which were 0.06 and 0.13 eV deeper than measured; it binds localised holes less deeply than our study in r²SCAN, by up to 2 eV in the widest gaps."}, "notes": ["Only the nearest neighbours are listed, so longer bonds may be left out.", "The remaining notes are on the crystal's structure and ground state.", "r²SCAN binds monovalent Cu in oxides too weakly against divalent Cu and the metal, by about 0.1 eV for each Cu atom in our test against measurement. So it makes Cu₂O unstable against CuO and Cu, though the real one is stable.", "r²SCAN puts Cu's and Ag's filled d levels too high, so such a compound's gap is typically 0.8 to 1.5 eV too narrow, and can close."], "caution": "Some of these results are doubtful; see the notes after them.", "values": {"host_band_gap_eV": 2.21, "stable_charges": [0, -1], "further_charges_may_be_stable": true, "transition_levels": [{"charges": "0/-1", "above_valence_band_eV": null, "below_conduction_band_eV": null}]}, "structure": {"cell": {"a": 9.545, "b": 8.549, "c": 6.746, "beta": 90.47}, "sites": [["Cu", "4g", 0, 0.1536, 0], ["Cu", "4i", 0.2184, 0, 0.2057], ["Nb", "4h", 0, 0.2015, 0.5], ["Nb", "4i", 0.2519, 0, 0.7297], ["O", "4i", 0.1287, 0, 0.4435], ["O", "4i", 0.3161, 0, 0.9803], ["O", "8j", 0.0956, 0.1636, 0.761], ["O", "8j", 0.131, 0.3381, 0.3913]], "relaxed_in": "r²SCAN", "starting_structure": "a measured one from the Crystallography Open Database"}, "ground_state": {"method": "r²SCAN", "program": "our DFT code", "energy_above_hull_meV_per_atom": 32, "magnetic_order": "none"}, "notes_on_the_results": {"notes": ["Charges from +1 to −1 were calculated, in a supercell of 80 atoms whose images lie 10.9 Å apart. There, at one mean-value k-point, away from Γ, VASP relaxed eight defect structures with PBEsol, and then, with r²SCAN, the best at each charge that the defect held. A relaxation stops, often at its first step in the second functional, once it is predicted to gain under 4 meV more in the first or 8 meV in the second, and that gain is counted. One that runs out of steps may have up to 50 meV left. The size correction (after Kumagai and Oba) uses a static permittivity of 10 to 26 by axis. Of three sites it is on the one that is lowest at a charge of −1, by 0.00 and 0.56 eV in PBEsol. Its other charges were started only there, and on another site its levels may differ. Of the four sites that O has, only three were calculated.", "VASP then ran HSE06 on two of the defect's structures and on the perfect cell, with the atoms held. Those are the states that were stable in r²SCAN or might become so, and the hybrid hasn't tested any other charge. The valence-band top is the perfect cell's highest level, moved by r²SCAN's step from its k-point to the true top, and the gap of 2.2 eV is HSE06's by our DFT code.", "A carrier is widely spread in the hybrid. In so small a cell its exchange with itself and the size correction then make its level too deep, so that isn't settled. In our tests such acceptors came out 0.15 to 0.35 eV deeper than measured.", "As the Fermi level rises through the gap, the defect's charge goes from 0 to −1. (0/−1) isn't settled, and came out 0.45 eV above the valence-band top and 1.76 eV below the conduction-band bottom. No positive state was found to be stable in the gap (but no starting structure put a second hole into the first one's distortion).", "Counting from the valence-band top, the study from r²SCAN's energies, in the same gap, has (0/−1) at 0.49 eV. That study's energy at a charge of 0 isn't plain r²SCAN's, whose self-interaction tends to spread a carrier. The trapped hole's energy is taken from its orbital, as calculated in the same structure without that carrier.", "At a charge of −1, it has 1 Cu at 1.82 Å and 3 Nb at 2.02 to 2.36 Å, where O had 1 Cu at 1.82 Å and 3 Nb at 2.15 to 2.25 Å. At a charge of 0, with one unpaired electron and 88% of the atoms' spin on four Cu, it has 1 Cu at 1.81 Å and 3 Nb at 2.02 to 2.32 Å, where O had 1 Cu at 1.82 Å and 3 Nb at 2.15 to 2.25 Å.", "At a charge of 0 a carrier has a wide orbital, which in so small a cell gains up to 0.12 eV too much by exchange with itself, so it may be bound that much less. With self-interaction taken out, the study in r²SCAN traps a hole 0.49 eV from the valence-band top, at a charge of 0. Methods can differ by half an eV or more on such a carrier, even on one structure."]}, "run_times": {"this_property": ["Our DFT code, r²SCAN single point (20 atoms, 36 k-points): 9 s on 4 vCPUs (AMD EPYC).", "Our DFT code, HSE06 single point with band energies (20 atoms, 75 k-points, bands at 5 k-points): 4.6 min on 16 vCPUs (AMD EPYC).", "Our DFT code, r²SCAN single point with band energies (20 atoms, 72 k-points, bands at 4 k-points): 12 s on 4 vCPUs (AMD EPYC).", "Our DFT code, r²SCAN DFPT Γ-point phonons, permittivity and Born charges with their ground state (20 atoms, 96 k-points, further k-points of its own for the field's response): 1.8 min on 16 vCPUs (AMD EPYC).", "pydefect, finite-size charge corrections, 14 runs: 2 to 3 s each on 4 vCPUs, summing to 39 s.", "Its runs, timed or not, include those on the perfect crystal, and the semilocal search for the defect's structures."]}}